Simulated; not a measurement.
{"formula": "CaPtInSn", "space_group": "C2/m", "property": "Bader charges", "method": {"name": "r²SCAN, with Bader's analysis of the density", "program": "our DFT code", "known_error": "In our tests on over 100 crystals, our DFT code's and VASP's mean charges of an element differed by 0.01 e in the median, and by about 0.3 e at most, in perchlorates, where our DFT code's match a calculation with all the electrons."}, "notes": ["A Bader charge is not an oxidation state: in a salt it's usually smaller, and in an alloy it also counts how the atoms share the space.", "Our own script averages the atoms' charges, and gives any maximum of the density on a bond between two like atoms of a non-metal or metalloid to those atoms.", "Electrons between the atoms, as in an electride, count as an atom's unless the density has a maximum there.", "The values leave out spin–orbit coupling."], "structure": {"cell": {"a": 10.794, "b": 4.447, "c": 7.55, "beta": 90.84}, "sites": [["Ca", "4i", 0.0704, 0, 0.2493], ["Pt", "4i", 0.2105, 0, 0.7406], ["In", "4i", 0.3568, 0, 0.0466], ["Sn", "4i", 0.3608, 0, 0.4495]], "relaxed_in": "r²SCAN", "starting_structure": "a calculated one from the Open Quantum Materials Database"}, "values": {"mean_charges_e": {"Ca": 1.39, "Pt": -1.56, "In": 0.09, "Sn": 0.07}, "mean_basin_volumes_Å3": {"Ca": 14.2, "Pt": 27.4, "In": 24.2, "Sn": 24.7}}, "ground_state": {"method": "r²SCAN", "program": "our DFT code", "energy_above_hull_meV_per_atom": 0, "magnetic_order": "none"}, "run_times": {"this_property": ["Our DFT code, r²SCAN single point with Bader charges (8 atoms, 540 k-points): 16 s on 16 vCPUs (Intel Xeon)."]}}